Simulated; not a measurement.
{"molecule": "NEtMe2", "what": "The cross section and rate for the ionisation of ethyldimethylamine by electrons, with its polarisability, in the gas", "formula": "C4H11N", "smiles": "CCN(C)C", "about": "Each species is calculated as one molecule in vacuum, in its lowest form found. Molecules are chosen to fill series, and some have never been made.", "series": ["The ions of alkylamines, in the gas"], "method": {"structure": "The lowest form found of the neutral, a singlet, from starts that the learned potential OrbMol-v2 proposed. It was relaxed in ωB97X-D3(BJ), in PySCF.", "cross_section": "The binary-encounter-Bethe (BEB) model of Kim and Rudd (Phys. Rev. A 50, 3954), a formula with no fitted constant, on the binding and kinetic energies of Hartree–Fock orbitals from PySCF 2.15.1. Those are in def2-TZVP. The level with the largest share (100%) of the orbital that ωB97X-D3(BJ)'s ion lacks is moved to ωB97M-V's vertical ionisation energy, as is any that lies above that, and the others keep Hartree–Fock's energies, which are often too deep. The rates depend strongly on those levels, so they're rougher than the peak. It's the total over all the ions that a collision gives, but leaves out excitation followed by autoionisation. Orbitals of like energies are listed together.", "on_G₀W₀'s_levels": "The same sum, on ωB97X-D3(BJ)'s orbitals in that basis, with their binding energies from PySCF's G₀W₀ (density-fitted, by analytic continuation), and with no level moved. Each estimates a band of the photoelectron spectrum, without spin–orbit coupling, though beyond about 20 eV a real band often breaks up into satellites. Levels that DFT puts deeper than 40 eV only keep DFT's energies, and are marked so. A level's make-up is Löwdin's, in the free atoms' orbitals.", "dipole_and_polarisability": "ωB97M-V without its VV10 term, in PySCF, with all electrons in x2c-TZVPPall and diffuse functions. The polarisability is the electronic part alone, from the dipole in small static fields."}, "checks_against_measurements": ["On 13 measured peak cross sections of main-group molecules (etchants, CO2 and halides of Si, Ga, Ge and Sn), BEB on Hartree–Fock's levels is off by a mean of 1.54 Å² (20.6%), and it misses the limits that were set beforehand (20% in values, 50% in their differences, and 85% of those with the right sign). Its mean signed error is -9.8%, and its largest is 3.71 Å². Its differences between related molecules are 38% off, and 10 of the 11 that are clearly not zero have the right sign. On those 13, BEB on G₀W₀'s levels is off by 22.7%, and misses the limits too. On 7 more (alcohols, oxides of nitrogen and C2H2), which are too few to judge, the two are off by 12.5% and 20.6%, or 16.1% and 19.5% with a rough value for SiMe4.", "The rates, and the cross sections away from the peak, aren't checked.", "On 240 measured photoelectron bands up to 20 eV, of 50 small closed-shell molecules with no metal (matched in order), G₀W₀ is off by a mean of 0.24 eV (1.6%) and at most 1.0 eV, which passes the limit of 3% that was set beforehand. On 58 measured first bands of closed shells, many with heavy atoms, G₀W₀ is off by a mean of 0.15 eV (1.3%) and at most 0.5 eV, which passes the limit of 3% that was set beforehand. Radicals' aren't checked.", "On 16 measured polarisabilities (of hydrides, halides, three metallocenes and OsO4), ωB97M-V is off by a mean of 0.31 Å³ (3.6%), which passes the limit of 6% that was set beforehand, as do its trends. Its mean signed error is -2.2%, and its largest is 0.93 Å³. Its differences between related molecules are 11% off, and 23 of the 23 that are clearly not zero have the right sign."], "vertical_ionisation_energy_eV": {"ωB97M-V": 8.35, "PBE0-D3(BJ)": 8.18, "r²SCAN-D4": 8.09, "B2GP-PLYP-D3(BJ)": 8.33, "CCSD(T)": 8.43}, "Hartree–Fock_orbitals_[binding_eV,kinetic_eV,electrons]": [[9.6, 43.2, 2, "moved to the ionisation energy"], [12.9, 32.6, 2], [13.2, 37.8, 2], [13.6, 31.6, 2], [13.9, 30.6, 2], [14.7, 28.4, 4], [15.7, 27.2, 2], [16.6, 31.3, 2], [17.4, 29.2, 2], [17.6, 26.1, 2], [21.3, 36.6, 2], [23.8, 37.0, 2], [25.7, 36.6, 2], [27.5, 36.5, 2], [33.3, 45.9, 2], [305.7, 435.9, 8], [422.9, 601.9, 2]], "BEB_cross_section_Å²": {"10 eV": 0.279, "12 eV": 0.611, "15 eV": 1.48, "20 eV": 4.24, "30 eV": 8.62, "50 eV": 12.4, "70 eV": 13.3, "100 eV": 13.0, "200 eV": 10.4, "500 eV": 6.1, "1000 eV": 3.7}, "its_peak": {"eV": 76, "Å²": 13.3}, "BEB_rate_coefficient_for_Maxwellian_electrons_m³_per_s": {"kT = 2 eV": {"value": 3.6e-16, "with_the_methods'_highest_and_lowest_ionisation_energies": [3.4e-16, 4.2e-16]}, "kT = 3 eV": {"value": 2.5e-15, "with_the_methods'_highest_and_lowest_ionisation_energies": [2.5e-15, 2.7e-15]}, "kT = 5 eV": {"value": 1.6e-14, "with_the_methods'_highest_and_lowest_ionisation_energies": [1.6e-14, 1.7e-14]}, "kT = 10 eV": {"value": 8.6e-14, "with_the_methods'_highest_and_lowest_ionisation_energies": [8.6e-14, 8.8e-14]}}, "on_G₀W₀'s_levels": {"G₀W₀_levels_[binding_eV,kinetic_eV,electrons,make-up]": [[8.6, 44.3, 2, "67% N 2p, 23% H 1s"], [12.3, 32.6, 2, "52% C 2p, 40% H 1s"], [12.4, 38.6, 2, "59% C 2p, 21% H 1s"], [12.9, 32.5, 2, "55% C 2p, 35% H 1s"], [13.2, 31.3, 2, "59% C 2p, 37% H 1s"], [13.9, 29.2, 4, "59% C 2p, 35% H 1s"], [14.8, 27.6, 2, "60% C 2p, 31% H 1s"], [15.5, 32.0, 2, "54% C 2p, 21% H 1s"], [16.3, 28.1, 4, "55% C 2p, 24% H 1s"], [19.2, 37.5, 2, "34% H 1s, 30% C 2p"], [21.4, 38.0, 2, "38% C 2s, 33% H 1s"], [22.9, 37.6, 2, "47% C 2s, 31% H 1s"], [24.1, 37.5, 2, "55% C 2s, 26% H 1s"], [28.5, 46.6, 2, "41% N 2s, 29% C 2s"], [279.7, 435.5, 8, "99% C 1s", "DFT's"], [391.8, 601.4, 2, "100% N 1s", "DFT's"]], "BEB_cross_section_Å²": {"10 eV": 0.216, "12 eV": 0.525, "15 eV": 1.73, "20 eV": 4.93, "30 eV": 9.76, "50 eV": 13.7, "70 eV": 14.6, "100 eV": 14.2, "200 eV": 11.2, "500 eV": 6.55, "1000 eV": 3.96}, "its_peak": {"eV": 74, "Å²": 14.6}, "BEB_rate_coefficient_for_Maxwellian_electrons_m³_per_s": {"kT = 2 eV": 3.5e-16, "kT = 3 eV": 2.7e-15, "kT = 5 eV": 1.8e-14, "kT = 10 eV": 9.7e-14}, "agreement": "Its first level, at 8.60 eV, is 3% above ωB97M-V's vertical ionisation energy. Its peak is 9% above that on Hartree–Fock's levels, and its rate at kT = 3 eV is 7% above theirs."}, "in_ωB97M-V": {"dipole_moment_D": 0.55, "mean_polarisability_Å³": 9.51}, "atoms_in_ωB97X-D3(BJ)_Å": "C 0.000 0.000 0.000; C -0.753 -0.527 -1.216; N -2.005 0.176 -1.478; C -2.988 -0.024 -0.426; C -2.552 -0.206 -2.768; H -0.526 -0.212 0.943; H 0.992 -0.474 0.066; H 0.140 1.089 -0.078; H -0.929 -1.623 -1.105; H -0.118 -0.404 -2.109; H -3.258 -1.096 -0.292; H -3.907 0.530 -0.671; H -2.615 0.360 0.534; H -1.821 0.008 -3.564; H -2.815 -1.286 -2.823; H -3.463 0.377 -2.977", "run_times": ["ωB97X-D3(BJ) relaxations of a neutral species, with its vibrations, and its single points in four functionals and with spin–orbit coupling, and its ions at that structure, its Hartree–Fock orbitals and its dipole in small fields, in PySCF (16 atoms): 412 s on 4 vCPUs (AMD EPYC).", "ωB97X-D3(BJ) single points of a neutral and its cation, with the neutral's Hartree–Fock orbitals and G0W0 levels, in PySCF (16 atoms): 39 s on 4 vCPUs (AMD EPYC)."]}